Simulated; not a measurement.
{"material": "amorphous Al₅₃Ca₂₉Si₁₈ oxide", "family": "silicate glasses and oxynitrides", "design": {"base": "Al", "second": "Si", "second_percent": 18, "third": "Ca", "third_percent": 29, "fourth": null, "fourth_percent": 0, "nitrogen": 0}, "nominal_atomic_percent": {"Al": 21.68, "Ca": 11.86, "O": 59.1, "Si": 7.36}, "method": "The learned potential PET-MAD-S 1.6 cooled 6 melts of about 102 atoms (starting temperature 3300 to 3800 K) at 74 to 84 K/ps, with its pressure corrected to DFT's, to 45% of their starting temperature, and then to 300 K in a few ps. r²SCAN+rVV10 then relaxed each glass's atoms and volume at 0 K. Springs kept the hot anions from pairing. So fast a quench leaves more disorder than a real glass has, and the composition may really crystallise or unmix. VASP then calculated the cells in r²SCAN+rVV10 at one k-point, without spin. A cell counts as relaxed if no force is over 0.15 eV/Å. A learned potential proposes how the ions follow a strain or a field, and directions in which it slides are pinned. That can leave one cell's modulus a fifth too high. The moduli are Voigt's averages, an upper bound. Neighbours are counted within 1.32 times the cation's usual distance to its three nearest anions, and their means are over the cations. The mean bond length averages each kind of bond's median. The formation energy is from the elements' crystals and molecules, whose runs had their own cutoff and k-meshes, with no correction. The electrons' responses are plain r²SCAN's. The spectrum is of independent electrons on a finer mesh, with the empty bands raised by HSE06's shift. Tauc's line is fitted where α is 30,000 to 200,000 per cm, and no gap is given where it ends well below the cells' lowest transitions. The index is at 633 nm, from ε∞ in a finite field, with that spectrum's dispersion.", "check_against_measurements": {"summary": "Against measurements on dense films and bulk glasses of oxides and oxynitrides, this method's mean error, and its root-mean-square error in a change, were: density 1% low and 5% (45 cases); Young's modulus 18% low and 21% (29 cases); index 1% high and 3% (34 cases); dielectric constant κ 3% low and 37% (76 cases); Tauc gap 13% low and 23% (31 cases, and 1 with no value). Over amorphous materials of all sorts, they were 1% high and 2% for 50 bond lengths, and 1% high and 13% for 53 coordination numbers. No formation energy or thermal conductivity was compared.", "properties": {"density": {"bar": "met", "least_change_taken_as_resolved": "12%"}, "Young's modulus": {"bar": "missed, with an error in a change of 21% (23% among films), against a bar of 11% and 64% for predicting no change", "least_change_taken_as_resolved": "26%"}, "refractive index": {"bar": "missed, with an error in a change of 4.1% among films, against a bar of 3.5% and 19% for predicting no change", "least_change_taken_as_resolved": "7%"}, "dielectric constant κ": {"bar": "missed, with an error in a change of 37% (45% among films), against a bar of 15% and 90% for predicting no change", "least_change_taken_as_resolved": "45%"}, "Tauc gap": {"bar": "missed, with an error in a change of 23%, against a bar of 9% and 39% for predicting no change", "least_change_taken_as_resolved": "26%"}, "mean bond length": {"bar": "missed, with an error in a change of 2.7% among films, against a bar of 2% and 22% for predicting no change", "least_change_taken_as_resolved": "4%"}, "mean coordination number": {"bar": "missed, with an error in a change of 13% (15% among films), against a bar of 10% and 69% for predicting no change", "least_change_taken_as_resolved": "17%"}}}, "density_g_per_cm3": {"mean": 2.888, "standard_error": 0.022, "cells": 6}, "youngs_modulus_gpa": {"mean": 91.27, "standard_error": 3.422, "cells": 5}, "refractive_index": {"mean": 1.648, "standard_error": 0.008, "cells": 4}, "static_dielectric_constant": {"mean": 8.605, "standard_error": 0.619, "cells": 4}, "tauc_gap_ev": {"mean": 5.882, "standard_error": 0.067, "cells": 4}, "mean_coordination": {"mean": 4.763, "standard_error": 0.033, "cells": 6}, "mean_bond_length_angstrom": {"mean": 1.99, "standard_error": 0.005, "cells": 6}, "formation_energy_ev_per_atom": {"mean": -3.243, "standard_error": 0.006, "cells": 6}, "reuss_lower_bound_on_youngs_modulus_gpa": 83.333, "neighbours": {"Al": {"O": {"number": 4.22, "median_distance_angstrom": 1.772}}, "Ca": {"O": {"number": 6.236, "median_distance_angstrom": 2.405}}, "O": {"Al": {"number": 1.547, "median_distance_angstrom": 1.772}, "Ca": {"number": 1.247, "median_distance_angstrom": 2.405}, "Si": {"number": 0.5, "median_distance_angstrom": 1.629}}, "Si": {"O": {"number": 4.0, "median_distance_angstrom": 1.629}}}, "spectrum": {"note": "Near and below the gap it includes the defect states that so fast a quench leaves.", "photon_energy_ev": [4.9, 5.4, 5.9, 6.4, 6.9, 7.4, 7.9, 8.4, 8.9], "epsilon_2": [0.0, 0.002, 0.03, 0.115, 0.248, 0.417, 0.731, 1.148, 1.614]}, "notes_on_the_results": {"remarks": ["Cell 4 gave no elastic constants. They came out unstable, which this method's noise can cause.", "HSE06's highest filled and lowest empty levels at Γ, which may be a defect's, lie 5.63, 5.46, 4.98, 5.40 eV apart in the cells. It puts the six levels on each side of the gap 1.16 eV further apart, on average, than r²SCAN does.", "Tauc's line is fitted to the cells' mean r²SCAN spectrum of independent electrons, raised by that much, where α is 30,000 to 200,000 cm⁻¹. α first reaches 10,000 cm⁻¹ at 6.20 eV and 100,000 cm⁻¹ at 7.55 eV.", "The cells' own indices are 1.634, 1.650, 1.639, 1.669, and those cells' mean density is 2.883 g/cm³."]}, "run_times": ["melt and quench on the learned potential PET-MAD-S 1.6 (with VASP's single points, to correct its pressure), 6 runs (100 to 103 atoms): 5,987 to 9,969 s each on 4 vCPUs (AMD EPYC).", "r²SCAN+rVV10 relaxation in VASP, 6 runs (100 to 103 atoms): 348 to 659 s each on 16 vCPUs (AMD EPYC, Intel Xeon).", "r²SCAN response to a field in VASP, 4 runs (100 to 103 atoms): 1,332 to 3,931 s each on 16 vCPUs (AMD EPYC).", "r²SCAN+rVV10 force constants in VASP, 4 runs (100 to 103 atoms): 537 to 969 s each on 16 vCPUs (AMD EPYC).", "r²SCAN+rVV10 elastic constants in VASP, 5 runs (100 to 103 atoms): 843 to 1,087 s each on 16 vCPUs (AMD EPYC, Intel Xeon).", "HSE06 levels in VASP, 4 runs (100 to 103 atoms): 160 to 256 s each on 16 vCPUs (AMD EPYC).", "r²SCAN optical spectrum in VASP, 4 runs (100 to 103 atoms): 427 to 1,326 s each on 16 vCPUs (AMD EPYC, Intel Xeon).", "r²SCAN+rVV10 elastic constants in VASP, with no result: 729 s on 16 vCPUs (Intel Xeon)."]}